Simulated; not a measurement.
{"formula": "Mg2In8Sn", "space_group": "P4/mmm", "property": "plasma frequency and Fermi velocity", "method": {"name": "r²SCAN", "program": "The DFT code and BoltzTraP2 26.3.1", "known_error": "In our tests on 28 metals, its plasma frequencies missed the measured ones by 13% in the median and were mostly too high, most of all in the magnets Fe and FeSn, at 1.7 and 2.6 times the measured."}, "notes": ["BoltzTraP2 interpolated the bands from 1200 irreducible k-points. The sums over the Fermi surface are at 300 K, without spin–orbit coupling. The plasma frequency is Drude's, unscreened. All electrons are taken to have one mean free path λ, which isn't calculated. Correlations that make electrons heavier are left out."], "values": {"plasma_frequency_eV": 7.06, "rms_fermi_velocity_1e5_m_per_s": 11.1, "resistivity_times_mean_free_path_1e-16_ohm_m2": 11.5, "lowest_plasma_frequency_eV": 6.85, "highest_plasma_frequency_eV": 7.16, "resistivity_times_mean_free_path_along_best_axis_1e-16_ohm_m2": 11.2, "resistivity_times_mean_free_path_along_worst_axis_1e-16_ohm_m2": 12.2}, "structure": {"cell": {"a": 4.577, "c": 13.537}, "sites": [["Mg", "2g", 0, 0, 0.3323], ["In", "2e", 0, 0.5, 0.5], ["In", "2h", 0.5, 0.5, 0.3271], ["In", "4i", 0, 0.5, 0.1591], ["Sn", "1a", 0, 0, 0]], "relaxed_in": "r²SCAN", "starting_structure": "a calculated one from the Alexandria database"}, "ground_state": {"method": "r²SCAN", "program": "dft", "energy_above_hull_meV_per_atom": 60, "magnetic_order": "none"}, "notes_on_the_results": {"notes": ["The plasma frequency is 7.16 eV in the ab plane and 6.85 along c, with a root mean square of 7.06. On their own k-mesh, these sums have 0.40 states per eV and atom at the Fermi level.", "The resistivity times λ is 11.2 × 10⁻¹⁶ Ω m² in the ab plane and 12.2 along c, with a harmonic mean of 11.5."]}, "run_times": {"this_property": ["r²SCAN single point with band energies (11 atoms, 144 k-points, bands at 40 k-points): 18 s on 4 vCPUs (AMD EPYC).", "r²SCAN single point with band energies, 8 runs (11 atoms, 144 k-points): from 14 s (bands at 84 k-points) to 54 s (bands at 1,200 k-points) on 16 vCPUs (AMD EPYC), summing to 3.6 min.", "BoltzTraP2, band interpolation and Boltzmann transport, 5 runs (11 atoms): from 10 s (10 bands, 40 irreducible k-points) to 26 s (10 bands, 1,200 irreducible k-points) on 4 vCPUs (AMD EPYC), summing to 86 s.", "Together these used 64 vCPU-minutes."]}}